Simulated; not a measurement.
{"material": "amorphous Dy₀.₆Ga₀.₄O₁.₅ on Si", "family": "amorphous insulators on silicon, germanium and other cubic channels", "design": {"channel": "Si", "host": "Dy", "guest": "Ga", "share": 0.4, "nitrogen": 0}, "what": "one periodic stack of amorphous Dy₀.₆Ga₀.₄O₁.₅ and Si(001), with two interfaces", "formula": "Dy29Ga19O88Si88", "method": "A stack is periodic, with two abrupt interfaces on Si(001), and has no native oxide, interlayer, hydrogen or fixed charge. The insulator has just enough extra anions to take the electrons of the faces' cut bonds. The insulator was melted and quenched between the faces by the learned potential PET-MAD, with every mass set to 25 u, under restraints that keep the channel whole, its back bonds free of anions, the anions apart and the film unpolarised. Then r²SCAN relaxed it for up to about eight steps at one k-point, with the channel's inner planes held, and lined up the two sides by the potentials at their atoms. The insulator's edges are medians over 6 cells of the glass alone, which PET-MAD quenched and r²SCAN relaxed. They are from PBE0 with 1/ε∞ of exact exchange, in one snapshot of PET-MAD's zero-point and 300 K vibrations. The channel's edges are HSE06's at r²SCAN's lattice, with the valence edge raised as spin–orbit coupling raises r²SCAN's. The code is our DFT code, but for the channel's lattice and spin–orbit shift and the glass's ε∞, which are VASP's.", "check_against_measurements": {"summary": "This method failed its check, against internal photoemission from one group on 12 channels and photoemission from seven groups on silicon. Between channels, a change in the insulator's conduction edge over the channel's valence edge was 0.68 eV off (root mean square), where 0.5 was allowed and predicting no change gives 0.70. A change of insulator was 0.69 eV off for electrons, against 0.64, and 0.87 for holes, against 0.92. Without silica, both were about twice as far off as predicting no change. Against internal photoemission, the conduction edges of insulators other than silica lay 0.5 eV too low on silicon, on average, and 0.5 eV too high on germanium. Barriers for holes were 0.7 eV too high on average, and Al₂O₃'s and HfO₂'s on silicon 0.9 to 2.3 eV too high. Nine of the alloy channels weren't compared, SiGe among them. The channel's gap, which the barrier for electrons subtracts, is unchecked, as are the density, the permittivity and the bonds.", "properties": {}}, "known_limit": "Where our DFT code holds a lanthanide's 4f shell in the core, it uses pslibrary's PAW files with an added f projector. That projector was set by agreement with VASP, so a repeat in VASP isn't wholly independent.", "caveats": ["The potential feels no long-range field, and it sets where the ions near the interface end up, and so the interface's dipole. Melting eight pairs again in r²SCAN moved their mean barriers by up to 0.7 eV, and the standard errors leave that out.", "A stack has a gap if r²SCAN gives it over 0.3 eV at its one k-point. The others are averaged in, and the mean is unsound if they are the majority.", "The learned potential treated Dy as Y. DFT has Dy with its 4f shell in the core, so the edges leave out any 4f levels.", "By our own rule, a cell is partly crystallised if its cations' strongest Bragg peak is over half a perfect crystal's. Glassy ones have 0.15 to 0.4 of it, and some lie between.", "The hybrid's gaps of these glasses can miss those of real films by about 2 eV either way. Silica's is 9.9 eV against a measured 8.9 (Afanas'ev and Stesmans, 2000)."], "against_photoemission": "This very pair wasn't compared. This design may miss by another amount.", "this_stack": {"electron_barrier_ev": 1.055, "hole_barrier_ev": 3.159, "r2scan_gap_at_one_k_point_ev": 1.223}, "mean_of_all_stacks": {"electron_barrier_ev": 1.11, "hole_barrier_ev": 3.107, "percent_with_a_gap": 90.0}, "partly_crystallised": false, "strongest_bragg_peak_of_the_cations": 0.151, "mean_atom_of_the_channel_faces": {"bonds_to_insulator_anions": 2.0, "bonds_to_insulator_cations": 0.0, "bonds_along_the_face": 0.0, "share_with_under_four_bonds": 0.0}, "largest_force_left_ev_angstrom": 0.462, "quench_ps": 14.1, "structure_from_learned_potential": {"lattice_angstrom": [[10.88, 0.0, 0.0], [0.0, 10.88, 0.0], [0.0, 0.0, 31.804]], "sites_fractional": [["Si", 0.0304, 0.0137, 0.4213], ["Si", 0.2403, 0.2172, 0.4264], ["Si", 0.9874, 0.4739, 0.436], ["Si", 0.2721, 0.7656, 0.4285], ["Si", 0.4758, 0.9837, 0.4252], ["Si", 0.7768, 0.2664, 0.4281], ["Si", 0.5374, 0.5156, 0.4368], ["Si", 0.7293, 0.7406, 0.4312], ["Si", 0.1284, 0.3728, 0.3896], ["Si", 0.3768, 0.1227, 0.3803], ["Si", 0.1356, 0.869, 0.382], ["Si", 0.3847, 0.6173, 0.3906], ["Si", 0.6342, 0.3796, 0.3873], ["Si", 0.8837, 0.1283, 0.384], ["Si", 0.6244, 0.8743, 0.3853], ["Si", 0.8794, 0.6243, 0.3921], ["Si", 0.0046, 0.2557, 0.3421], ["Si", 0.2516, 0.9983, 0.3393], ["Si", 0.9985, 0.7463, 0.344], ["Si", 0.2529, 0.5001, 0.3456], ["Si", 0.5061, 0.2557, 0.3429], ["Si", 0.7515, 0.0022, 0.3432], ["Si", 0.4987, 0.7466, 0.3433], ["Si", 0.7555, 0.5052, 0.3438], ["Si", 0.125, 0.125, 0.2993], ["Si", 0.375, 0.375, 0.2993], ["Si", 0.125, 0.625, 0.2993], ["Si", 0.375, 0.875, 0.2993], ["Si", 0.625, 0.125, 0.2993], ["Si", 0.875, 0.375, 0.2993], ["Si", 0.625, 0.625, 0.2993], ["Si", 0.875, 0.875, 0.2993], ["Si", 0.0, 0.0, 0.2566], ["Si", 0.25, 0.25, 0.2566], ["Si", 0.0, 0.5, 0.2566], ["Si", 0.25, 0.75, 0.2566], ["Si", 0.5, 0.0, 0.2566], ["Si", 0.75, 0.25, 0.2566], ["Si", 0.5, 0.5, 0.2566], ["Si", 0.75, 0.75, 0.2566], ["Si", 0.125, 0.375, 0.2138], ["Si", 0.375, 0.125, 0.2138], ["Si", 0.125, 0.875, 0.2138], ["Si", 0.375, 0.625, 0.2138], ["Si", 0.625, 0.375, 0.2138], ["Si", 0.875, 0.125, 0.2138], ["Si", 0.625, 0.875, 0.2138], ["Si", 0.875, 0.625, 0.2138], ["Si", 0.0, 0.25, 0.171], ["Si", 0.25, 0.0, 0.171], ["Si", 0.0, 0.75, 0.171], ["Si", 0.25, 0.5, 0.171], ["Si", 0.5, 0.25, 0.171], ["Si", 0.75, 0.0, 0.171], ["Si", 0.5, 0.75, 0.171], ["Si", 0.75, 0.5, 0.171], ["Si", 0.125, 0.125, 0.1283], ["Si", 0.375, 0.375, 0.1283], ["Si", 0.125, 0.625, 0.1283], ["Si", 0.375, 0.875, 0.1283], ["Si", 0.625, 0.125, 0.1283], ["Si", 0.875, 0.375, 0.1283], ["Si", 0.625, 0.625, 0.1283], ["Si", 0.875, 0.875, 0.1283], ["Si", 0.9977, 0.0015, 0.0839], ["Si", 0.2474, 0.252, 0.0812], ["Si", 0.0052, 0.4923, 0.0847], ["Si", 0.2467, 0.7529, 0.0864], ["Si", 0.4925, 0.0087, 0.085], ["Si", 0.7499, 0.2511, 0.0866], ["Si", 0.4992, 0.5014, 0.0847], ["Si", 0.7493, 0.75, 0.0846], ["Si", 0.1213, 0.3715, 0.0345], ["Si", 0.3741, 0.1326, 0.036], ["Si", 0.1209, 0.8718, 0.0415], ["Si", 0.3721, 0.6311, 0.0439], ["Si", 0.6297, 0.3765, 0.0433], ["Si", 0.8691, 0.1285, 0.042], ["Si", 0.6199, 0.8827, 0.0451], ["Si", 0.8761, 0.6148, 0.0443], ["Si", 0.9626, 0.261, 0.9919], ["Si", 0.2644, 0.9754, 0.998], ["Si", 0.0124, 0.7191, 0.0012], ["Si", 0.2357, 0.53, 0.9977], ["Si", 0.5324, 0.2443, 0.9958], ["Si", 0.7233, 0.0214, 0.0011], ["Si", 0.4787, 0.7785, 0.0028], ["Si", 0.7687, 0.4805, 0.9985], ["O", 0.0935, 0.7996, 0.896], ["O", 0.3399, 0.082, 0.7648], ["O", 0.7475, 0.2475, 0.6716], ["O", 0.586, 0.9296, 0.7398], ["Dy", 0.1206, 0.8358, 0.8284], ["O", 0.6264, 0.7272, 0.6797], ["Ga", 0.2631, 0.3147, 0.5527], ["O", 0.8943, 0.5303, 0.8044], ["O", 0.22, 0.272, 0.8217], ["O", 0.1231, 0.6275, 0.9816], ["Dy", 0.369, 0.2933, 0.7653], ["O", 0.5133, 0.3373, 0.7113], ["O", 0.3097, 0.9342, 0.8591], ["O", 0.0312, 0.54, 0.6101], ["Dy", 0.9066, 0.3698, 0.6469], ["Ga", 0.3903, 0.1267, 0.6011], ["Dy", 0.6614, 0.0683, 0.6882], ["O", 0.8063, 0.4934, 0.5588], ["Dy", 0.3902, 0.5855, 0.8199], ["O", 0.373, 0.17, 0.5422], ["O", 0.6229, 0.1261, 0.985], ["O", 0.5202, 0.3221, 0.9519], ["Dy", 0.9682, 0.908, 0.6782], ["O", 0.5231, 0.5165, 0.6288], ["O", 0.3312, 0.1896, 0.8988], ["Dy", 0.7159, 0.1313, 0.5868], ["O", 0.1115, 0.7554, 0.673], ["Dy", 0.7104, 0.5782, 0.8258], ["O", 0.7286, 0.1492, 0.8938], ["O", 0.7497, 0.8136, 0.4753], ["O", 0.2986, 0.4729, 0.5422], ["O", 0.6862, 0.9426, 0.5532], ["Dy", 0.8901, 0.1701, 0.7701], ["O", 0.2704, 0.0075, 0.6053], ["O", 0.7002, 0.3728, 0.8592], ["O", 0.5552, 0.4758, 0.7965], ["O", 0.6202, 0.641, 0.4464], ["Ga", 0.6786, 0.3604, 0.7093], ["O", 0.2071, 0.7386, 0.5855], ["O", 0.6865, 0.7051, 0.7718], ["O", 0.1424, 0.1041, 0.4424], ["Dy", 0.5356, 0.2305, 0.8886], ["Ga", 0.4428, 0.8247, 0.8678], ["O", 0.7279, 0.2894, 0.761], ["O", 0.0321, 0.2841, 0.7456], ["Ga", 0.9335, 0.6497, 0.7639], ["O", 0.8757, 0.2649, 0.5932], ["O", 0.6219, 0.2876, 0.553], ["O", 0.0512, 0.24, 0.6504], ["O", 0.5375, 0.1, 0.6263], ["Dy", 0.091, 0.4465, 0.8002], ["O", 0.1958, 0.0035, 0.9533], ["Dy", 0.6571, 0.8205, 0.611], ["O", 0.1869, 0.6382, 0.8319], ["O", 0.841, 0.0208, 0.7245], ["O", 0.2876, 0.5721, 0.6598], ["O", 0.5109, 0.0365, 0.4721], ["Dy", 0.8814, 0.9254, 0.5163], ["Ga", 0.2661, 0.3361, 0.8764], ["O", 0.6398, 0.6523, 0.8835], ["O", 0.975, 0.7377, 0.5481], ["O", 0.1014, 0.2718, 0.5426], ["O", 0.2864, 0.4798, 0.7736], ["Ga", 0.2505, 0.0412, 0.8991], ["Dy", 0.7888, 0.8799, 0.7709], ["Dy", 0.3805, 0.3862, 0.6602], ["Dy", 0.5962, 0.4971, 0.5622], ["Dy", 0.5062, 0.5424, 0.9261], ["O", 0.3872, 0.886, 0.5371], ["O", 0.221, 0.7147, 0.4726], ["O", 0.3093, 0.2768, 0.6094], ["Dy", 0.2232, 0.6662, 0.7264], ["O", 0.5242, 0.4483, 0.4822], ["O", 0.1269, 0.4298, 0.8819], ["O", 0.3666, 0.8834, 0.4429], ["O", 0.9597, 0.9424, 0.457], ["O", 0.0704, 0.0388, 0.7909], ["Dy", 0.0466, 0.1334, 0.5895], ["O", 0.3822, 0.6788, 0.8892], ["O", 0.8802, 0.1121, 0.5379], ["O", 0.9461, 0.7879, 0.7975], ["O", 0.9965, 0.9442, 0.612], ["O", 0.7103, 0.5473, 0.958], ["O", 0.4284, 0.6753, 0.718], ["Dy", 0.4925, 0.9986, 0.7996], ["Dy", 0.1627, 0.602, 0.523], ["Dy", 0.892, 0.3151, 0.5254], ["O", 0.9547, 0.2492, 0.8331], ["O", 0.8267, 0.8802, 0.885], ["O", 0.0917, 0.0566, 0.8773], ["Dy", 0.5687, 0.8369, 0.5109], ["O", 0.7256, 0.0286, 0.8106], ["Ga", 0.0989, 0.1563, 0.8309], ["O", 0.3204, 0.2355, 0.4685], ["O", 0.1057, 0.9707, 0.5348], ["O", 0.3723, 0.8753, 0.9867], ["O", 0.4532, 0.7956, 0.6271], ["Ga", 0.0813, 0.8525, 0.575], ["O", 0.1144, 0.0413, 0.7034], ["O", 0.2096, 0.8349, 0.7623], ["O", 0.6038, 0.696, 0.556], ["O", 0.2717, 0.2832, 0.7054], ["O", 0.8843, 0.3636, 0.4471], ["O", 0.8166, 0.6952, 0.6256], ["O", 0.5134, 0.2082, 0.8164], ["Ga", 0.1508, 0.6405, 0.6338], ["Ga", 0.4636, 0.6526, 0.6592], ["Ga", 0.1987, 0.9986, 0.7514], ["O", 0.975, 0.1912, 0.947], ["Ga", 0.777, 0.6508, 0.6812], ["O", 0.7191, 0.2235, 0.4723], ["Dy", 0.9814, 0.9437, 0.9263], ["O", 0.8644, 0.3745, 0.9783], ["O", 0.7576, 0.975, 0.6415], ["O", 0.5447, 0.7272, 0.9609], ["Dy", 0.5245, 0.2421, 0.4948], ["Ga", 0.1205, 0.2149, 0.7017], ["O", 0.7834, 0.4872, 0.692], ["O", 0.4148, 0.4219, 0.873], ["O", 0.7812, 0.9491, 0.9621], ["O", 0.0627, 0.5651, 0.7434], ["Dy", 0.8673, 0.2873, 0.8926], ["Dy", 0.7369, 0.7525, 0.9337], ["Ga", 0.6321, 0.3275, 0.8068], ["Ga", 0.7192, 0.9976, 0.8681], ["Ga", 0.3397, 0.858, 0.5918], ["Dy", 0.1834, 0.6236, 0.9025], ["O", 0.4652, 0.784, 0.8105], ["O", 0.0304, 0.5033, 0.4838], ["O", 0.5499, 0.9618, 0.8731], ["O", 0.9331, 0.7628, 0.9611], ["Dy", 0.2777, 0.0264, 0.5035], ["O", 0.8745, 0.7455, 0.7159], ["Ga", 0.8977, 0.6177, 0.5818], ["Ga", 0.5616, 0.7585, 0.7372], ["O", 0.3086, 0.5139, 0.9537]]}, "structure_after_r2scan": {"lattice_angstrom": [[10.88, 0.0, 0.0], [0.0, 10.88, 0.0], [0.0, 0.0, 31.804]], "sites_fractional": [["Si", 0.0259, 0.0135, 0.4226], ["Si", 0.2347, 0.2144, 0.4275], ["Si", 0.9825, 0.4751, 0.4353], ["Si", 0.2766, 0.7665, 0.4281], ["Si", 0.4764, 0.9841, 0.424], ["Si", 0.7745, 0.2706, 0.427], ["Si", 0.5311, 0.5147, 0.4345], ["Si", 0.7216, 0.7403, 0.4309], ["Si", 0.1245, 0.3714, 0.3903], ["Si", 0.3722, 0.1231, 0.3809], ["Si", 0.134, 0.8697, 0.3837], ["Si", 0.3809, 0.6158, 0.3894], ["Si", 0.6314, 0.3799, 0.3861], ["Si", 0.882, 0.1288, 0.3846], ["Si", 0.6241, 0.8758, 0.3841], ["Si", 0.8762, 0.6259, 0.3925], ["Si", 0.0035, 0.2543, 0.3421], ["Si", 0.2493, 0.9969, 0.3396], ["Si", 0.9984, 0.7466, 0.3442], ["Si", 0.2501, 0.4976, 0.3451], ["Si", 0.5037, 0.2538, 0.3426], ["Si", 0.7521, 0.0022, 0.3428], ["Si", 0.4982, 0.746, 0.3428], ["Si", 0.755, 0.5059, 0.3434], ["Si", 0.125, 0.125, 0.2993], ["Si", 0.375, 0.375, 0.2993], ["Si", 0.125, 0.625, 0.2993], ["Si", 0.375, 0.875, 0.2993], ["Si", 0.625, 0.125, 0.2993], ["Si", 0.875, 0.375, 0.2993], ["Si", 0.625, 0.625, 0.2993], ["Si", 0.875, 0.875, 0.2993], ["Si", 0.0, 0.0, 0.2566], ["Si", 0.25, 0.25, 0.2566], ["Si", 0.0, 0.5, 0.2566], ["Si", 0.25, 0.75, 0.2566], ["Si", 0.5, 0.0, 0.2566], ["Si", 0.75, 0.25, 0.2566], ["Si", 0.5, 0.5, 0.2566], ["Si", 0.75, 0.75, 0.2566], ["Si", 0.125, 0.375, 0.2138], ["Si", 0.375, 0.125, 0.2138], ["Si", 0.125, 0.875, 0.2138], ["Si", 0.375, 0.625, 0.2138], ["Si", 0.625, 0.375, 0.2138], ["Si", 0.875, 0.125, 0.2138], ["Si", 0.625, 0.875, 0.2138], ["Si", 0.875, 0.625, 0.2138], ["Si", 0.0, 0.25, 0.171], ["Si", 0.25, 0.0, 0.171], ["Si", 0.0, 0.75, 0.171], ["Si", 0.25, 0.5, 0.171], ["Si", 0.5, 0.25, 0.171], ["Si", 0.75, 0.0, 0.171], ["Si", 0.5, 0.75, 0.171], ["Si", 0.75, 0.5, 0.171], ["Si", 0.125, 0.125, 0.1283], ["Si", 0.375, 0.375, 0.1283], ["Si", 0.125, 0.625, 0.1283], ["Si", 0.375, 0.875, 0.1283], ["Si", 0.625, 0.125, 0.1283], ["Si", 0.875, 0.375, 0.1283], ["Si", 0.625, 0.625, 0.1283], ["Si", 0.875, 0.875, 0.1283], ["Si", 0.9968, 0.0023, 0.0841], ["Si", 0.2467, 0.2521, 0.0816], ["Si", 0.0044, 0.4923, 0.0847], ["Si", 0.2458, 0.7537, 0.0866], ["Si", 0.4925, 0.0086, 0.0853], ["Si", 0.7496, 0.2517, 0.0866], ["Si", 0.4989, 0.502, 0.0851], ["Si", 0.7486, 0.7506, 0.0848], ["Si", 0.1199, 0.3706, 0.0343], ["Si", 0.3727, 0.132, 0.0366], ["Si", 0.1193, 0.8729, 0.0417], ["Si", 0.3713, 0.6313, 0.0445], ["Si", 0.6291, 0.378, 0.0436], ["Si", 0.8676, 0.128, 0.0418], ["Si", 0.6187, 0.8821, 0.0451], ["Si", 0.8742, 0.6153, 0.0447], ["Si", 0.9604, 0.2603, 0.9919], ["Si", 0.2629, 0.9757, 0.9985], ["Si", 0.0108, 0.7201, 0.0021], ["Si", 0.2345, 0.5301, 0.9992], ["Si", 0.5302, 0.2443, 0.9974], ["Si", 0.7197, 0.0229, 0.0011], ["Si", 0.4752, 0.7794, 0.0034], ["Si", 0.7688, 0.4804, 0.9986], ["O", 0.0923, 0.806, 0.8981], ["O", 0.3405, 0.0887, 0.7686], ["O", 0.7615, 0.2373, 0.6924], ["O", 0.5779, 0.9315, 0.7408], ["Dy", 0.1156, 0.8428, 0.8309], ["O", 0.6207, 0.7295, 0.6788], ["Ga", 0.2619, 0.3202, 0.5561], ["O", 0.894, 0.5458, 0.81], ["O", 0.2103, 0.2815, 0.8236], ["O", 0.1222, 0.6286, 0.9826], ["Dy", 0.3651, 0.3, 0.7695], ["O", 0.5157, 0.3386, 0.7182], ["O", 0.3065, 0.9395, 0.8605], ["O", 0.0178, 0.5334, 0.6157], ["Dy", 0.908, 0.3481, 0.6584], ["Ga", 0.3804, 0.1403, 0.6047], ["Dy", 0.6483, 0.0686, 0.6905], ["O", 0.7833, 0.4991, 0.5569], ["Dy", 0.3902, 0.5932, 0.8244], ["O", 0.3874, 0.1819, 0.5458], ["O", 0.6203, 0.1274, 0.9836], ["O", 0.5144, 0.3226, 0.9535], ["Dy", 0.9848, 0.9012, 0.685], ["O", 0.5146, 0.5246, 0.6275], ["O", 0.3252, 0.1929, 0.9002], ["Dy", 0.6905, 0.1227, 0.5877], ["O", 0.1128, 0.7459, 0.6764], ["Dy", 0.706, 0.5877, 0.8273], ["O", 0.7302, 0.1466, 0.8936], ["O", 0.7358, 0.8138, 0.4754], ["O", 0.285, 0.4784, 0.5433], ["O", 0.663, 0.9419, 0.5527], ["Dy", 0.8871, 0.1825, 0.7622], ["O", 0.2644, 0.0178, 0.6019], ["O", 0.688, 0.378, 0.8678], ["O", 0.5507, 0.4824, 0.8013], ["O", 0.6152, 0.6379, 0.4449], ["Ga", 0.6797, 0.3668, 0.7198], ["O", 0.1933, 0.7403, 0.5885], ["O", 0.6799, 0.707, 0.7718], ["O", 0.137, 0.1029, 0.4447], ["Dy", 0.5342, 0.2197, 0.8933], ["Ga", 0.4387, 0.831, 0.8728], ["O", 0.7343, 0.3142, 0.7725], ["O", 0.0103, 0.2867, 0.7276], ["Ga", 0.9306, 0.6534, 0.7653], ["O", 0.8486, 0.2606, 0.6002], ["O", 0.6281, 0.2935, 0.5478], ["O", 0.0593, 0.227, 0.645], ["O", 0.5238, 0.1479, 0.6345], ["Dy", 0.093, 0.4685, 0.8098], ["O", 0.1916, 0.0073, 0.9542], ["Dy", 0.6433, 0.8112, 0.6087], ["O", 0.1814, 0.6447, 0.8354], ["O", 0.8386, 0.0128, 0.7239], ["O", 0.285, 0.5666, 0.6617], ["O", 0.5179, 0.0397, 0.4697], ["Dy", 0.8649, 0.9226, 0.5161], ["Ga", 0.2626, 0.3406, 0.8791], ["O", 0.633, 0.6587, 0.8846], ["O", 0.9615, 0.7277, 0.5505], ["O", 0.1315, 0.222, 0.5425], ["O", 0.2843, 0.4895, 0.7776], ["Ga", 0.2422, 0.0456, 0.8999], ["Dy", 0.7829, 0.883, 0.7718], ["Dy", 0.3931, 0.3834, 0.6635], ["Dy", 0.5738, 0.505, 0.5599], ["Dy", 0.5062, 0.5406, 0.9275], ["O", 0.3649, 0.8963, 0.5357], ["O", 0.2252, 0.7177, 0.4724], ["O", 0.306, 0.2926, 0.6124], ["Dy", 0.2225, 0.6634, 0.7301], ["O", 0.5137, 0.4474, 0.4802], ["O", 0.1242, 0.4374, 0.8849], ["O", 0.3834, 0.8714, 0.4415], ["O", 0.9525, 0.9472, 0.4591], ["O", 0.066, 0.0534, 0.7884], ["Dy", 0.0147, 0.1265, 0.588], ["O", 0.3777, 0.6847, 0.8929], ["O", 0.8536, 0.1112, 0.5403], ["O", 0.9468, 0.7978, 0.7961], ["O", 0.9823, 0.9376, 0.619], ["O", 0.7102, 0.5481, 0.9581], ["O", 0.4244, 0.6778, 0.7181], ["Dy", 0.4897, 0.9976, 0.8031], ["Dy", 0.1547, 0.6123, 0.5215], ["Dy", 0.8201, 0.313, 0.527], ["O", 0.947, 0.2577, 0.8308], ["O", 0.8254, 0.877, 0.8854], ["O", 0.0848, 0.0565, 0.876], ["Dy", 0.5445, 0.8454, 0.508], ["O", 0.7041, 0.0188, 0.8127], ["Ga", 0.0886, 0.1637, 0.8311], ["O", 0.3118, 0.234, 0.4705], ["O", 0.0729, 0.9626, 0.5395], ["O", 0.3704, 0.876, 0.9856], ["O", 0.4398, 0.8008, 0.6268], ["Ga", 0.0569, 0.8434, 0.5798], ["O", 0.1295, 0.0368, 0.7036], ["O", 0.2084, 0.8375, 0.765], ["O", 0.5764, 0.6991, 0.553], ["O", 0.274, 0.2854, 0.7082], ["O", 0.8767, 0.3689, 0.4486], ["O", 0.8024, 0.6897, 0.6246], ["O", 0.5083, 0.2129, 0.8213], ["Ga", 0.1455, 0.6315, 0.6359], ["Ga", 0.4496, 0.6566, 0.6588], ["Ga", 0.2029, 0.0028, 0.7544], ["O", 0.9717, 0.1904, 0.9466], ["Ga", 0.7713, 0.6497, 0.6807], ["O", 0.7111, 0.2272, 0.4707], ["Dy", 0.976, 0.9467, 0.9281], ["O", 0.8634, 0.3745, 0.9779], ["O", 0.7169, 0.9815, 0.6379], ["O", 0.5428, 0.7259, 0.962], ["Dy", 0.5133, 0.2403, 0.4919], ["Ga", 0.1313, 0.2079, 0.696], ["O", 0.7742, 0.4867, 0.6933], ["O", 0.4064, 0.4308, 0.8744], ["O", 0.7774, 0.9503, 0.9618], ["O", 0.0608, 0.5652, 0.7484], ["Dy", 0.8626, 0.2882, 0.8927], ["Dy", 0.734, 0.7525, 0.9359], ["Ga", 0.6244, 0.3347, 0.815], ["Ga", 0.7144, 0.9931, 0.8703], ["Ga", 0.3257, 0.862, 0.5904], ["Dy", 0.1832, 0.6305, 0.9066], ["O", 0.4643, 0.7898, 0.8159], ["O", 0.033, 0.5144, 0.481], ["O", 0.5438, 0.9691, 0.8796], ["O", 0.9316, 0.7635, 0.9617], ["Dy", 0.2413, 0.0589, 0.5149], ["O", 0.8703, 0.7407, 0.7163], ["Ga", 0.8876, 0.6041, 0.584], ["Ga", 0.5601, 0.7609, 0.735], ["O", 0.3079, 0.5148, 0.9551]]}, "definitions": "The barrier for holes is the channel's valence edge less the insulator's, and that for electrons is the insulator's conduction edge less the channel's. By our own rule, the glass's valence edge passes over one filled level for every 20 anions, which in oxides usually puts it 0.2 to 0.7 eV under the highest, and with nitrogen can put it further. Its conduction edge passes over up to as many empty levels that are spread over fewer than ten atoms.", "run_times": ["r²SCAN and HSE06 on the channel's crystal in our DFT code (8 atoms): 26 s on 16 vCPUs (Intel Xeon).", "melt, quench and vibrations of the glass with PET-MAD, 6 runs (105 atoms): 1,174 to 2,427 s each on 4 vCPUs (AMD EPYC, Intel Xeon).", "r²SCAN relaxation of the glass in our DFT code, 6 runs (105 atoms): 135 to 325 s each on 16 vCPUs (AMD EPYC, Intel Xeon).", "levels of the glass in our DFT code, once with HSE06 and twice with dielectric-dependent PBE0, 6 runs (105 atoms): 336 to 485 s each on 16 vCPUs (AMD EPYC, Intel Xeon).", "melt and quench of the insulator on the channel with PET-MAD, 10 runs (224 atoms): 1,111 to 2,996 s each on 16 vCPUs (AMD EPYC).", "r²SCAN relaxation of the stack in our DFT code, 10 runs (224 atoms): 106 to 343 s each on 16 vCPUs (AMD EPYC, Intel Xeon)."]}